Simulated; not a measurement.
{"formula": "Nb2VPt", "space_group": "P4_2/mmc", "property": "altermagnetism and spin splitting", "method": {"name": "r²SCAN", "program": "dft", "known_error": "Its classing of a given order agreed with a second analysis for all 137 antiferromagnets in our tests, so it is as sure as the calculated order and structure."}, "notes": ["The values leave out spin–orbit coupling.", "The remaining notes are on the crystal's structure and ground state.", "r²SCAN can give a metal moments that are too large, or that the real one lacks, and can choose the wrong order."], "structure": {"cell": {"a": 5.089, "c": 5.068}, "sites": [["Nb", "4j", 0.2506, 0, 0], ["V", "2f", 0.5, 0.5, 0.25], ["Pt", "2c", 0, 0.5, 0]], "relaxed_in": "r²SCAN", "starting_structure": "a calculated one from the Open Quantum Materials Database"}, "values": {"is_altermagnet": false, "largest_spin_moment_within_a_sphere_μB": 1.55}, "ground_state": {"method": "r²SCAN", "program": "dft", "energy_above_hull_meV_per_atom": 24, "magnetic_order": "antiferromagnetic"}, "notes_on_the_results": {"notes": ["In the calculated order, spins are opposed in all of the V–V pairs at 2.53 Å. The real crystal's pattern can be another.", "It isn't an altermagnet, since an inversion takes one spin's atoms to the other's, which makes the two spins' bands the same at every k-point. None of the orders that were searched is one."]}}